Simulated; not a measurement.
{"formula": "Hf2Be2Tl", "space_group": "Cmmm", "property": "Bader charges", "method": {"name": "r²SCAN, with Bader's analysis of the density", "program": "our DFT code", "known_error": "In our tests on over 100 crystals, our DFT code's and VASP's mean charges of an element differed by 0.01 e in the median, and by about 0.3 e at most, in perchlorates, where our DFT code's match a calculation with all the electrons."}, "notes": ["A Bader charge is not an oxidation state: in a salt it's usually smaller, and in an alloy it also counts how the atoms share the space.", "Our own script averages the atoms' charges, and gives any maximum of the density on a bond between two like atoms of a non-metal or metalloid to those atoms.", "Electrons between the atoms, as in an electride, count as an atom's unless the density has a maximum there.", "The values leave out spin–orbit coupling."], "values": {"mean_charges_e": {"Hf": 1.21, "Be": 0.29, "Tl": -1.43}, "mean_basin_volumes_Å3": {"Hf": 16.2, "Be": 7.4, "Tl": 28.8}, "electrons_outside_the_atoms_per_formula_unit": 1.58}, "structure": {"cell": {"a": 3.519, "b": 12.419, "c": 3.764}, "sites": [["Hf", "4i", 0, 0.1466, 0], ["Be", "4j", 0, 0.2953, 0.5], ["Tl", "2c", 0.5, 0, 0.5]], "relaxed_in": "r²SCAN", "starting_structure": "a calculated one from the Alexandria database"}, "ground_state": {"method": "r²SCAN", "program": "our DFT code", "energy_above_hull_meV_per_atom": 0, "magnetic_order": "none"}, "notes_on_the_results": {"notes": ["The density has maxima away from the nuclei, whose 1.58 electrons per formula unit belong to no atom.", "The basins leave out 8% of the cell, where the density is under 0.001 electrons per bohr³ or belongs to no atom."]}, "run_times": {"this_property": ["Our DFT code, r²SCAN single point with Bader charges (5 atoms, 1,080 k-points): 54 s on 4 vCPUs (Intel Xeon)."]}}